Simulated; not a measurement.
{"property": "XPS core-level shifts at a defect", "host": "β-Ga₂O₃", "formula": "Ga2O3", "space_group": "C2/m", "defect": "Mg on a site of Ga next to an interstitial H", "symbol": "Mg_Ga–H_i(0)", "charge": 0, "series": ["Core-level shifts of Mg in β-Ga₂O₃", "Core-level shifts of the host's atoms around a guest on a site of Ga next to an interstitial H in β-Ga₂O₃"], "method": "Every value is calculated by DFT, and not measured, in the plane-wave PAW program VASP 6.6.1. The cell has 170 sites, on a lattice from r²SCAN in our DFT code, with one mean-value k-point, a cutoff of 410 eV, a finer grid for the density than usual and the PAW files Ga_d_GW, H, Mg_GW and O. The start is the lowest state of this charge in an earlier search of many sites, shapes and spins, in r²SCAN and HSE06. Its relaxation is in the meta-GGA r²SCAN, as a closed shell. That state's bonds, charges and core levels are used to choose at most three atoms, within 5.5 Å of the defect. On that structure, r²SCAN, the screened hybrid HSE06 and the GGA PBEsol give each one's binding energy as the difference of two total energies (ΔSCF), without and with a whole core hole. Its electron leaves the cell, the valence electrons relax, and the atoms and the other core electrons are held. The hole has no spin, and there is no spin–orbit coupling. Such an energy holds a constant of the PAW file, so only its shift is given, from a reference in the same supercell. Our own code aligns each cell with the perfect one by its far atoms' core levels, and takes out the potential of a charged defect's images, as Kumagai and Oba's point charges (Phys. Rev. B 89, 195205) in the crystal's calculated static permittivity. Bader charges are from critic2, with the smooth valence density summed in the whole density's basins, so they can differ from all-electron ones. The warm-ups start from neutral atoms' density, which in a charged cell draws a harmless warning from VASP's mixer (BRMIX).", "definitions": "A positive shift is to a higher binding energy. It's that between two peaks of one sample, with one Fermi level, in the limit of few defects. A defect that moves the Fermi level also moves all the peaks together, which isn't counted. A charged defect's own potential is counted, with no screening by free carriers or by a nearby defect of the other sign. The initial-state part is from the Kohn–Sham core level in the ground state, and the screening part is the rest, which is negative where the electrons screen the hole better than at the reference. The final state is the one that an SCF with a closed shell reached, and there are no satellites, widths or intensities. Few atoms lie beside a dilute defect, so a shift doesn't show that its peak could be seen. A small v is a vacancy.", "lab_check": "This method missed its lab check, whose mark was a mean miss of 25%. On 36 shifts of a host's atom with one or two known bonds changed, r²SCAN's mean miss was 0.63 eV, or 56% of the measured shifts' mean size (59% in HSE06 and 52% in PBEsol). Of the 34 that were measured at 0.3 eV or more, it gave 33 the right sign and 1 almost no shift, but it gave the smaller shift of Si–H in silicon the wrong sign. All are lines of O, C, Si, Ge or As, so no metal's line was checked, and none was measured at a lone defect in a bulk crystal. They are of the same bond at a surface, at an interface or in a film, where its strain, screening and charge differ. Our shift was too large in 13 of the 14 where our defect was charged (mostly O–H), and too small in 15 of the 22 where it was neutral. On 6 shifts between two forms of a guest, mostly in heavily doped or implanted samples, r²SCAN's mean miss was 2.55 eV (89%), with every sign right. Most of that miss is from two shifts in SiO₂ between forms of opposite charge, which it made about 2.5 times too large.", "known_error": "In our tests in r²SCAN, a cell about twice as large moved 35 shifts at 16 charged defects by a mean 0.02 eV (1.5% of their mean size) and at most 0.08, and 12 shifts at 6 neutral ones by a mean 0.04 eV (6%) and at most 0.15, at a deep defect in silicon. A cutoff of 600 eV with harder PAW files for the light elements moved 20 shifts by a mean 0.01 eV (0.7%). Like atoms' core levels in the perfect cells differ by up to 0.04 eV, and mostly by under 0.01, so a shift of under 0.1 eV means little. Searching 61 defects again, with three times the random moves, found a lower state at 7 of their 183 stable charges (4%).", "notes": ["H has no core level.", "In our test on one pair of gas molecules, the frozen core of this PAW file for Mg made the Mg 2p shift 13% larger than all-electron ΔSCF's in PySCF."], "lines": [{"line": "Mg 2p", "atom": "Mg2", "which": "the defect's own Mg", "neighbours_in_r²SCAN": "6 O at 1.97 to 2.19 Å", "Bader_charge_in_r²SCAN_e": 1.69, "against": "the line of Mg_Ga(-1) in the same crystal", "shift_eV": {"r²SCAN": 0.74, "HSE06": 0.76, "PBEsol": 0.71}, "agreement_between_methods": "The three methods agree on the sign. They span 0.05 eV, or 7% of their mean size.", "parts_in_r²SCAN_eV": {"initial_state": 0.7, "screening": 0.04}, "alignment_and_images_included_in_r²SCAN_eV": 0.32, "reference_sites_in_r²SCAN": [{"neighbours": "6 O at 1.99 to 2.14 Å", "Bader_charge_e": 1.69}]}, {"line": "O 1s", "atom": "O3", "which": "an O that is bonded to H, and is on or near a site of its own, 1.0 Å from the nearest part of the defect", "neighbours_in_r²SCAN": "1 H at 0.98 Å, 2 Ga at 1.91 to 2.09 Å and 1 Mg at 2.19 Å", "Bader_charge_in_r²SCAN_e": -1.34, "against": "the line of O on the same kind of site in the perfect crystal", "shift_eV": {"r²SCAN": 2.05, "HSE06": 2.06, "PBEsol": 1.86}, "shift_from_the_mean_line_of_all_its_sites_eV": {"r²SCAN": 1.83, "HSE06": 1.83, "PBEsol": 1.64}, "agreement_between_methods": "The three methods agree on the sign. They span 0.20 eV, or 10% of their mean size.", "parts_in_r²SCAN_eV": {"initial_state": 1.46, "screening": 0.59}, "alignment_and_images_included_in_r²SCAN_eV": -0.01, "reference_sites_in_r²SCAN": [{"share": 0.33, "neighbours": "4 Ga at 1.87 to 2.08 Å", "Bader_charge_e": -1.31, "shift_from_the_mean_eV": 0.1}, {"share": 0.33, "neighbours": "3 Ga at 1.84 to 1.94 Å", "Bader_charge_e": -1.3, "shift_from_the_mean_eV": 0.12}, {"is_this_atom's": true, "share": 0.33, "neighbours": "3 Ga at 1.84 to 1.94 Å", "Bader_charge_e": -1.3, "shift_from_the_mean_eV": -0.22}]}, {"line": "O 1s", "atom": "O6", "which": "of the O at and around the defect, the one with the largest negative initial-state shift, which is on or near a site of its own, 2.0 Å from the nearest part of the defect", "neighbours_in_r²SCAN": "2 Ga at 1.80 to 1.91 Å and 1 Mg at 2.00 Å", "Bader_charge_in_r²SCAN_e": -1.35, "against": "the line of O on the same kind of site in the perfect crystal", "shift_eV": {"r²SCAN": -0.57, "HSE06": -0.59, "PBEsol": -0.55}, "shift_from_the_mean_line_of_all_its_sites_eV": {"r²SCAN": -0.79, "HSE06": -0.82, "PBEsol": -0.77}, "agreement_between_methods": "The three methods agree on the sign. They span 0.04 eV, or 7% of their mean size.", "parts_in_r²SCAN_eV": {"initial_state": -0.71, "screening": 0.14}, "alignment_and_images_included_in_r²SCAN_eV": -0.01, "reference_sites_in_r²SCAN": [{"share": 0.33, "neighbours": "4 Ga at 1.87 to 2.08 Å", "Bader_charge_e": -1.31, "shift_from_the_mean_eV": 0.1}, {"share": 0.33, "neighbours": "3 Ga at 1.84 to 1.94 Å", "Bader_charge_e": -1.3, "shift_from_the_mean_eV": 0.12}, {"is_this_atom's": true, "share": 0.33, "neighbours": "3 Ga at 1.84 to 1.94 Å", "Bader_charge_e": -1.3, "shift_from_the_mean_eV": -0.22}]}], "structure_in_r²SCAN": {"shape": "One H lies between the sites, with 1 O at 0.98 Å. One Mg lies on a 6-fold site of Ga, with 6 O at 1.97 to 2.19 Å. Those two atoms are 2.86 Å apart. The site of Ga that holds Mg is of kind 2 of 2, which has 6 O at 1.94 to 2.07 Å in the perfect crystal.", "largest_force_eV_per_Å": 0.02, "triplet_above_the_closed_shell_at_this_structure_and_k_point_eV": 3.6, "nearest_and_most_shifted_atoms": {"columns": "atom, x, y and z (Å from the defect's middle), Bader charge (e), and initial-state shift (eV; Ga 2p, Mg 2p and O 1s) from its own site in the perfect crystal, or for one of the defect's own atoms from its reference", "rows": ["H1 0.675 0.983 -0.788 +0.64 –", "Mg2 -0.674 -0.983 0.788 +1.69 +0.70", "O3 -0.235 0.689 -0.562 -1.34 +1.46", "O4 2.030 2.038 -1.578 -1.31 +0.30", "O5 -2.601 -0.926 0.365 -1.34 -0.60", "O6 -0.272 -2.523 -0.429 -1.35 -0.71", "O7 1.255 -0.924 1.470 -1.35 -0.47", "O8 -0.835 -2.529 2.184 -1.35 -0.47", "O9 -0.840 0.645 2.130 -1.34 -0.22", "Ga10 -0.908 0.565 -2.348 +1.91 +0.43", "Ga11 2.619 2.112 0.182 +1.89 +0.14", "Ga12 -0.730 2.156 0.847 +2.00 +0.22", "O13 2.076 -0.931 -1.617 -1.30 +0.04", "O14 1.213 2.105 1.416 -1.31 +0.04", "Ga15 2.453 0.558 -2.809 +2.00 +0.12", "O16 0.535 0.569 -3.500 -1.31 +0.15", "Ga17 -0.676 -3.971 0.745 +2.00 -0.23"]}, "references": {"Mg_Ga(-1)": "One Mg lies on a 6-fold site of Ga, with 6 O at 1.99 to 2.14 Å. The site of Ga that holds Mg is of kind 2 of 2, which has 6 O at 1.94 to 2.07 Å in the perfect crystal."}, "primitive_cell_Å": ["0.0000 3.0398 0.0000", "-1.3888 0.0000 5.6410", "6.1283 -1.5199 0.0022"], "supercell_matrix": [[-2, -2, -1], [-4, 1, 0], [1, -1, -2]], "nearest_image_Å": 12.6}, "run_times": ["r²SCAN relaxation in VASP, with core levels and a triplet's single point, 2 runs (170 to 171 atoms): 1,881 to 2,739 s each on 16 vCPUs (AMD EPYC, Intel Xeon).", "r²SCAN relaxation of the perfect cell in VASP, with core levels (170 atoms): 1,010 s on 16 vCPUs (AMD EPYC).", "r²SCAN single point in VASP, and its Bader charges in critic2, 3 runs (170 to 171 atoms): 542 to 828 s each on 16 vCPUs (AMD EPYC).", "r²SCAN single points without a core hole and with each, in VASP, from a semilocal warm-up, 3 runs (170 to 171 atoms): 1,488 to 2,590 s each on 16 vCPUs (AMD EPYC).", "HSE06 single point without a core hole, in VASP, from a semilocal warm-up, 3 runs (170 to 171 atoms): 2,408 to 3,511 s each on 16 vCPUs (AMD EPYC).", "HSE06 single point with a core hole, in VASP, from a semilocal warm-up, 7 runs (170 to 171 atoms): 2,647 to 2,882 s each on 16 vCPUs (AMD EPYC, Intel Xeon).", "PBEsol single points without a core hole and with each, in VASP, from a semilocal warm-up, 3 runs (170 to 171 atoms): 712 to 1,092 s each on 16 vCPUs (AMD EPYC).", "PBEsol single point without a core hole, in VASP, from a semilocal warm-up (170 atoms): 371 s on 16 vCPUs (AMD EPYC)."]}